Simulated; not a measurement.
{"formula": "MgPdO3", "space_group": "R3c", "property": "phonon spectrum", "method": {"name": "harmonic phonons by finite displacements in r²SCAN", "program": "The DFT code for the forces and phonopy 4.13 for the interpolation, with our own scripts for the force constants and sums", "known_error": "In our tests of r²SCAN on insulators without moments, the highest optical frequency at Γ, without any longitudinal shift, was typically 1.3% from the measured one (91 crystals) and the entropy at 298 K 1.2% (62), with nine in ten within about 6 and 4%, but one soft polar mode was 30% too low."}, "notes": ["The force constants are from frozen waves at 4 distinct wavevectors, on a superlattice that is at least 10 Å across.", "The LO–TO splitting is from Born charges and ε∞ found by perturbation theory with r²SCAN.", "The optical frequencies at Γ are without the shift of the longitudinal modes.", "The sums over the modes are given whether or not the crystal survives to each temperature, and leave out anharmonicity and thermal expansion.", "An instability between the calculated wavevectors could be missed, as could a weak one to a uniform strain.", "The Debye temperature is that of a Debye spectrum with the same mean frequency, and can lie far from the usual one, which rests on the sound waves.", "The dispersion's lines are in the reciprocal axes of the conventional cell, and run from Γ up to the wave that doubles the primitive cell. A point with * is interpolated, which is least sure for the lowest branches, and can make a real mode imaginary. At ζ = 0 the longitudinal modes have their shift for that direction.", "Wavevectors q are in the reciprocal axes of the conventional cell."], "caution": "The crystal's structure or ground state is in some doubt; see the notes after the results.", "values": {"has_imaginary_modes": false, "highest_frequency_cm-1": 654, "optical_frequencies_at_gamma_cm-1": [234, 262, 262, 288, 295, 295, 339, 339, 368, 368, 380, 380, 405, 405, 448, 508, 508, 513, 552, 552, 562, 564, 599, 599, 606, 614, 614], "highest_longitudinal_frequency_at_gamma_cm-1": 654, "frequencies_at_zone_boundary_cm-1": {"q = (0, 1/2, 1)": [133, 139, 183, 194, 210, 217, 250, 257, 267, 329, 338, 358, 376, 391, 403, 423, 433, 438, 512, 513, 527, 546, 566, 567, 578, 578, 595, 614, 616, 622], "q = (1/2, 0, 1/2)": [150, 150, 165, 165, 202, 202, 302, 302, 314, 314, 331, 331, 366, 366, 413, 413, 431, 431, 514, 514, 538, 538, 561, 561, 593, 593, 615, 615, 628, 628], "q = (0, 0, 3/2)": [161, 161, 161, 161, 196, 196, 292, 292, 323, 323, 323, 323, 401, 401, 401, 401, 429, 429, 532, 532, 532, 532, 540, 540, 611, 611, 611, 611, 618, 618]}, "dispersion_cm-1": {"(ζ, 0, 0)": {"ζ = 0": [0, 0, 0, 234, 262, 264, 288, 295, 299, 339, 339, 368, 369, 380, 381, 405, 408, 448, 508, 513, 515, 552, 562, 563, 564, 599, 606, 614, 614, 654], "ζ = 3/4*": [117, 131, 183, 190, 205, 206, 272, 297, 309, 313, 323, 360, 379, 380, 400, 409, 429, 443, 512, 526, 532, 540, 549, 562, 586, 601, 610, 611, 618, 628], "ζ = 3/2": [133, 139, 183, 194, 210, 217, 250, 257, 267, 329, 338, 358, 376, 391, 403, 423, 433, 438, 512, 513, 527, 546, 566, 567, 578, 578, 595, 614, 616, 622]}, "(ζ, ζ, 0)": {"ζ = 0": [0, 0, 0, 234, 262, 264, 288, 295, 299, 339, 339, 368, 369, 380, 381, 405, 408, 448, 508, 513, 515, 552, 562, 563, 564, 599, 606, 614, 614, 654], "ζ = 1/3*": [144, 156, 173, 176, 195, 206, 258, 273, 314, 324, 341, 353, 364, 375, 406, 422, 427, 434, 510, 515, 539, 541, 561, 565, 582, 588, 607, 609, 621, 627], "ζ = 1/2": [133, 139, 183, 194, 210, 217, 250, 257, 267, 329, 338, 358, 376, 391, 403, 423, 433, 438, 512, 513, 527, 546, 566, 567, 578, 578, 595, 614, 616, 622]}, "(0, 0, ζ)": {"ζ = 0": [0, 0, 0, 234, 262, 262, 290, 295, 295, 339, 339, 368, 368, 381, 385, 405, 405, 448, 508, 508, 523, 552, 552, 562, 599, 599, 606, 614, 614, 634], "ζ = 3/4*": [83, 83, 120, 224, 226, 226, 277, 304, 304, 343, 343, 348, 375, 375, 403, 408, 408, 448, 514, 514, 528, 548, 548, 554, 603, 603, 611, 614, 614, 628], "ζ = 3/2": [161, 161, 161, 161, 196, 196, 292, 292, 323, 323, 323, 323, 401, 401, 401, 401, 429, 429, 532, 532, 532, 532, 540, 540, 611, 611, 611, 611, 618, 618]}}, "density_of_states": {"bin_width_cm-1": 40, "percent_of_modes": [0, 1, 2, 5, 7, 5, 5, 7, 7, 10, 10, 1, 6, 10, 11, 13, 0]}, "mean_frequency_cm-1": 407, "mean_frequency_by_element_cm-1": {"Mg": 345, "Pd": 254, "O": 478}, "debye_temperature_of_the_mean_frequency_K": 780, "widest_gap_cm-1": 49, "branch_groups": [{"branches": 18, "range_cm-1": [0, 449], "kinetic_energy_percent": {"O": 41, "Pd": 30, "Mg": 29}}, {"branches": 12, "range_cm-1": [498, 654], "kinetic_energy_percent": {"O": 88}}], "zero_point_energy_meV_per_atom": 75.6, "vibrational_free_energy_meV_per_atom": {"50 K": 76, "100 K": 75, "200 K": 70, "298 K": 58, "600 K": -12, "1000 K": -160}, "vibrational_entropy_J_per_K_mol_atoms": {"50 K": 0.4, "100 K": 2.3, "200 K": 8.4, "298 K": 14.6, "600 K": 29.2, "1000 K": 41.2}, "isochoric_heat_capacity_J_per_K_mol_atoms": {"50 K": 1.1, "100 K": 5.0, "200 K": 13.2, "298 K": 18.0, "600 K": 22.8, "1000 K": 24.1}, "isochoric_specific_heat_at_298_K_J_per_g_K": 0.503, "mean_on_site_force_constant_N_per_m": {"Mg": 188, "Pd": 520, "O": 232}, "rms_displacement_along_one_axis_at_298_K_Å": {"Mg": 0.067, "Pd": 0.049, "O": 0.066}, "rms_displacement_along_one_axis_at_0_K_Å": {"Mg": 0.048, "Pd": 0.028, "O": 0.051}, "rms_displacement_by_axis_at_298_K_Å": {"Mg": {"c": 0.07, "perpendicular to c": 0.066}, "Pd": {"c": 0.05, "perpendicular to c": 0.049}, "O": {"c": 0.069, "perpendicular to c": 0.065}}}, "structure": {"cell": {"a": 5.121, "c": 13.665}, "sites": [["Mg", "6a", 0, 0, 0], ["Pd", "6a", 0, 0, 0.2026], ["O", "18b", 0.0372, 0.3626, 0.2724]], "relaxed_in": "r²SCAN", "starting_structure": "a calculated one from the Open Quantum Materials Database"}, "ground_state": {"method": "r²SCAN", "program": "dft", "energy_above_hull_meV_per_atom": 33, "magnetic_order": "none"}, "notes_on_the_results": {"notes": ["The zone's boundary is listed only where a wave doubles the cell. The softest mode there has 64% of its kinetic energy on Pd, 24% on O and 12% on Mg.", "The remaining notes are on the crystal's structure and ground state.", "In our tests on compounds of Rh, Ir, Pd, Pt or Au with oxygen or a halogen, so narrow a gap in r²SCAN was typically 45 to 65% narrower than HSE06's, which may itself be too wide."]}, "run_times": {"this_property": ["r²SCAN single point, 11 runs (10 atoms, 6×6×6 k-mesh): 12 to 21 s each on 4 vCPUs (AMD EPYC), summing to 3.4 min.", "r²SCAN single point, 35 runs (20 atoms, 108 k-points): 9 to 16 s each on 16 vCPUs (AMD EPYC), summing to 7.3 min.", "r²SCAN DFPT permittivity and Born charges with their ground state (10 atoms, 6×6×6 k-mesh, further k-points of its own for the field's response): 18 s on 16 vCPUs (AMD EPYC).", "phonopy, phonon spectrum and thermal properties from given force constants (10 atoms): 3 s on 4 vCPUs (AMD EPYC).", "phonopy, phonon density of states from given force constants (10 atoms): 2 s on 4 vCPUs (AMD EPYC).", "phonopy, phonon dispersion from given force constants (10 atoms): 1 s on 4 vCPUs (AMD EPYC).", "Together these used 2.3 vCPU-hours."]}}